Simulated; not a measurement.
{"formula": "TlS", "space_group": "I4/mcm", "property": "relaxed structure and ground state", "method": {"name": "r²SCAN0", "program": "dft", "in_general": "The crystal is relaxed with density functional theory in a plane-wave PAW code, using r²SCAN0, a hybrid of r²SCAN with a quarter of exact exchange, with spin. DFT starts from a learned potential's guess (PET-MAD or PET-OMat) where that lies near the starting structure, and from the starting structure too where the guess goes far. A few collinear magnetic orders are tried wherever a moment survives, and the relaxation keeps the starting symmetry unless such an order lowers it. All this is at 0 K, for perfectly ordered crystals, without zero-point energy, spin–orbit coupling, a Hubbard U or long-range dispersion forces. Here r²SCAN relaxes each crystal first and searches its magnetic orders. r²SCAN0 then relaxes it again on a coarser k-mesh, and its energy is corrected to the usual mesh by the change that r²SCAN shows between the two. In HSE06, where we tested it, that leaves an error of about 2 meV per atom in an insulator, and up to 20 in a metal. Where both functionals give a crystal no moments and a gap of over 0.15 eV, and r²SCAN shows that the coarser mesh displaces its structure, that is corrected in the same way.", "caveats": ["Here k is in the reciprocal axes of the conventional cell. r²SCAN0 is meant for wide gaps. In our tests, those that it put under 5 eV were 0.8 eV too wide on average.", "Spin–orbit coupling, which is left out, may narrow this gap. In our tests on 202 insulators with thallium, pooled over methods from PBE and r²SCAN to hybrids and G₀W₀, it took 0.15 eV off the gap in the median, and up to 1.0."]}, "values": {"volume_Å3_per_atom": 26.58, "density_g_per_cm3": 7.39, "formation_energy_eV_per_atom": -0.357, "band_gap_eV": 2.28, "least_direct_gap_eV": 2.47, "magnetic_order": "none"}, "structure": {"cell": {"a": 7.874, "c": 6.858}, "sites": [["Tl", "4a", 0, 0, 0.25], ["Tl", "4b", 0, 0.5, 0.25], ["S", "8h", 0.1687, 0.6687, 0]], "relaxed_in": "r²SCAN0", "starting_structure": "a measured one from the Crystallography Open Database", "before_relaxation": {"space_group": "I4/mcm", "cell": {"a": 7.786, "c": 6.8}, "sites": [["Tl", "4a", 0, 0, 0.25], ["Tl", "4b", 0, 0.5, 0.25], ["S", "8h", 0.179, 0.679, 0]]}}, "measured": ["Measured at an unlisted temperature: a = 7.786 Å and c = 6.800 Å (Hahn and Klingler, Zeitschrift für anorganische und allgemeine Chemie 260, 110, 1949; COD 1538054). The relaxed volume is 3.1% larger. In the measured cell, the relaxed fractional coordinates put every atom within 0.12 Å of its measured place. One Tl atom's 4 nearest S in the measured crystal lie at a mean of 2.60 Å, and in the relaxed one the same atoms lie at a mean of 2.54 Å. Either the calculation or the measurement may be at fault, since published coordinates are often much less sure than the cell."], "notes_on_the_results": {"notes": ["Relaxed TlS: space group I4/mcm, 8 atoms in the primitive cell, 26.58 Å³ per atom, 7.39 g/cm³", "Neighbours: Tl1 has 8 S at 3.39 Å and 2 Tl at 3.43 Å [TlS₈ square antiprism]. Tl2 has 4 S at 2.54 Å [TlS₄ tetrahedron, angles 95 to 117°]. S has 6 Tl (2 at 2.54 and 4 at 3.39 Å, the nearest two 85° apart).", "Formation energy: −0.357 eV per atom, from hcp Tl (space group P6_3/mmc) and orthorhombic S₈ (space group Fddd).", "Magnetism: no moments.", "r²SCAN had relaxed the crystal to 26.75 Å³ per atom.", "Band gap (r²SCAN0): 2.28 eV, indirect, from the zone-boundary point k = (1, 0, 0) to a point near k = (0.5, 0.5, 0.25). The least direct gap is 2.47 eV, at the zone-boundary point k = (1, 0, 0). Spin–orbit coupling, which is left out, may narrow this gap. In our tests on 202 insulators with thallium, pooled over methods from PBE and r²SCAN to hybrids and G₀W₀, it took 0.15 eV off the gap in the median, and up to 1.0. On this structure r²SCAN's gap is 1.00 eV, and its least direct gap is 1.31 eV. Here k is in the reciprocal axes of the conventional cell. r²SCAN0 is meant for wide gaps. In our tests, those that it put under 5 eV were 0.8 eV too wide on average."]}, "run_times": {"this_calculation": ["r²SCAN single point, 3 runs (8 atoms): from 10 s (45 k-points) to 24 s (45 k-points, spin-polarised) on 4 vCPUs (Intel Xeon), summing to 52 s.", "r²SCAN relaxation, 2 runs (8 atoms, 4 steps): 28 s (45 k-points) and 29 s (192 k-points) on 4 vCPUs (Intel Xeon).", "r²SCAN0 relaxation (8 atoms, 45 k-points, 5 steps): 4.4 min on 16 vCPUs (AMD EPYC).", "r²SCAN single point with band energies, 2 runs (8 atoms, 45 k-points): 6 s (bands at 11 k-points) and 9 s (bands at 37 k-points) on 4 vCPUs (Intel Xeon).", "r²SCAN0 single point with band energies (8 atoms, 4×4×4 k-mesh, bands at 2 k-points): 23 s on 16 vCPUs (AMD EPYC).", "Together these used 85 vCPU-minutes."]}}